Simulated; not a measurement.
{"formula": "Cu5Ge2Se7", "space_group": "C2", "property": "electric field gradients and quadrupole couplings", "method": {"name": "r²SCAN", "program": "dft", "known_error": "In our tests on 74 crystals, 83 quadrupole couplings of various elements lay typically 10% from the measured ones, and within 25% four times in five, though small ones can be far off."}, "notes": ["The gradients are for atoms at rest. Vzz is the tensor's principal value of largest size. A coupling is the size of eQVzz/h, for the isotope's tabulated quadrupole moment Q (Stone, IAEA, INDC(NDS)-0833, 2021). A site's number counts its element's sites in the structure's order."], "caution": "Some of these results are doubtful; see the notes after them.", "structure": {"cell": {"a": 12.351, "b": 5.574, "c": 8.733, "beta": 98.09}, "sites": [["Cu", "2a", 0, 0, 0], ["Cu", "4c", 0.1435, 0.0139, 0.431], ["Cu", "4c", 0.2122, 0.5065, 0.142], ["Ge", "4c", 0.0731, 0.494, 0.7208], ["Se", "2b", 0, 0.7583, 0.5], ["Se", "4c", 0.0731, 0.2502, 0.213], ["Se", "4c", 0.1447, 0.7571, 0.9284], ["Se", "4c", 0.2181, 0.2572, 0.6442]], "relaxed_in": "r²SCAN", "starting_structure": "a guess, made by putting other elements into another crystal's structure, and relaxing or resizing it with learned potentials"}, "values": {"sites": {"Cu1": {"Vzz_1e21_V_per_m2": 1.76, "asymmetry": 0.06, "Vzz_axis": "at 53° to its shortest bond (to Se)", "isotope": "63Cu", "quadrupole_coupling_size_MHz": 9.38, "highest_NQR_line_MHz": 4.69}, "Cu2": {"Vzz_1e21_V_per_m2": 0.65, "asymmetry": 0.05, "Vzz_axis": "at 75° to its shortest bond (to Se)", "isotope": "63Cu", "quadrupole_coupling_size_MHz": 3.46, "highest_NQR_line_MHz": 1.73}, "Cu3": {"Vzz_1e21_V_per_m2": -1.16, "asymmetry": 0.1, "Vzz_axis": "at 54° to its shortest bond (to Se)", "isotope": "63Cu", "quadrupole_coupling_size_MHz": 6.17, "highest_NQR_line_MHz": 3.09}, "Ge": {"Vzz_1e21_V_per_m2": 5.28, "asymmetry": 0.08, "isotope": "73Ge", "quadrupole_coupling_size_MHz": 25.0, "highest_NQR_line_MHz": 4.17}, "Se1": {"Vzz_1e21_V_per_m2": -26.8, "asymmetry": 0.65}, "Se2": {"Vzz_1e21_V_per_m2": 29.6, "asymmetry": 0.03}, "Se3": {"Vzz_1e21_V_per_m2": 29.9, "asymmetry": 0.06}, "Se4": {"Vzz_1e21_V_per_m2": 29.2, "asymmetry": 0.09}}}, "ground_state": {"method": "r²SCAN", "program": "dft", "energy_above_hull_meV_per_atom": 0, "magnetic_order": "none"}, "notes_on_the_results": {"notes": ["At Cu2, a coarser mesh of k-points changes the gradient by 12%.", "At Cu3, a coarser mesh of k-points changes the gradient by 6%.", "By Löwdin's projections, Cu1's d orbitals hold 9.75 electrons, and dxy + dx²−y² − (dxz + dyz)/2 − dz² is +0.01, with z along the axis of Vzz; Cu2's d orbitals hold 9.77 electrons, and dxy + dx²−y² − (dxz + dyz)/2 − dz² is −0.02, with z along the axis of Vzz; Cu3's d orbitals hold 9.75 electrons, and dxy + dx²−y² − (dxz + dyz)/2 − dz² is −0.02, with z along the axis of Vzz. These counts move charge from anions to cations, so they compare only between sites with like neighbours, and to about 0.03 electron. A positive imbalance makes Vzz more positive, but uneven p orbitals, which aren't counted, often outweigh it.", "At Ge, Se1, Se2, Se3 and Se4, a coarser mesh of k-points may change the gradient by up to a quarter, or by 0.04 × 10²¹ V/m² where it is small."]}, "run_times": {"this_property": ["r²SCAN single point with electric field gradients, 2 runs (14 atoms): 34 s (320 k-points) and 60 s (720 k-points) on 16 vCPUs (AMD EPYC).", "r²SCAN single point (14 atoms, 320 k-points): 60 s on 16 vCPUs (Intel Xeon).", "Together these used 41 vCPU-minutes."]}}